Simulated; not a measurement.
{"material": "amorphous Si₀.₈Zn₀.₂O₁.₈ on 4H-SiC", "family": "amorphous insulators on GaN and silicon carbide", "design": {"channel": "4H-SiC", "host": "Si", "guest": "Zn", "share": 0.2, "nitrogen": 0}, "what": "one periodic stack of amorphous Si₀.₈Zn₀.₂O₁.₈ and 4H-SiC(0001), with two interfaces", "formula": "Zn8C120H24O84Si152", "method": "Quenched from the melt with the learned potential PET-MAD, and partly relaxed in r²SCAN with the channel's inner planes held. The barriers use this stack's line-up, HSE06 edges for the channel, and dielectric-dependent PBE0 edges for the vibrating glass. The channel is two mirrored halves, whose backs are capped with hydrogen and face each other across a gap.", "check_against_measurements": {"summary": "Barriers for holes were compared with 18 photoemission values from three groups, mostly of simple oxides on GaN. A change of insulator within one group's values was 0.63 eV off, against 1.03 eV for predicting no change, but among the metal oxides alone it was hardly better than predicting no change. Barriers for electrons failed the same check (1.6 eV off, no better than no change), and oxynitrides, the interface's own dipole and the other properties are unchecked.", "properties": {"barrier for holes": {"bar": "missed, with an error in a change of 0.63 eV, where 0.5 was allowed and predicting no change gives 1.03", "least_change_taken_as_resolved": "0.65 eV"}}, "failed": {"barrier for electrons": "an error in a change of 1.63 eV, against a bar of 0.50 and 1.60 for predicting no change"}}, "known_limit": "Against 12 measured cases on GaN and SiC, ten of this method's conduction edges were within about 0.8 eV, as often high as low. MgO's was about 3 eV too low, and that of an oxide of Al and Ti 1.5 eV too high. So a change in the barrier for electrons between insulators was no better than predicting none.", "caveats": ["By our own rule, a cell is partly crystallised if its cations' strongest Bragg peak is over half a perfect crystal's. Glassy ones have 0.15 to 0.4 of it, and some lie between.", "The hybrid's gaps of these glasses can miss those of real films by about 2 eV either way. Silica's is 9.9 eV against a measured 8.9 (Afanas'ev and Stesmans, 2000), and MgO's barriers on GaN are 2.3 eV for holes and 0.1 for electrons, against a measured 1.2 and 2.8 (Supardan and colleagues, 2019)."], "against_photoemission": "This very pair wasn't compared. In the check's SiO₂ on 4H-SiC, the insulator's conduction edge over the channel's valence edge is 0.13 eV above one group's measured value, and the barrier for holes is 0.88 eV above one group's measured value. This design may miss by another amount.", "quench_ps": 13.8, "partly_crystallised": false, "strongest_bragg_peak_of_the_cations": 0.157, "barriers_ev": {"electrons": 3.28, "holes": 1.86}, "r2scan_gap_at_one_k_point_ev": 0.417, "largest_force_left_ev_angstrom": 0.098, "structure_from_learned_potential": {"lattice_angstrom": [[9.228, 5.328, 0.0], [-9.228, 5.328, 0.0], [0.0, 0.0, 47.686]], "sites_fractional": [["Si", 0.9927, 0.4975, 0.576], ["Si", 0.1666, 0.8353, 0.5743], ["Si", 0.9954, 0.0001, 0.5761], ["Si", 0.1699, 0.3457, 0.5775], ["Si", 0.3345, 0.6732, 0.5744], ["Si", 0.333, 0.1688, 0.5744], ["Si", 0.5001, 0.4988, 0.5754], ["Si", 0.6654, 0.8342, 0.5745], ["Si", 0.4993, 0.0038, 0.5733], ["Si", 0.6601, 0.3341, 0.5741], ["Si", 0.8317, 0.6689, 0.5745], ["Si", 0.8286, 0.1708, 0.5755], ["C", 0.162, 0.6646, 0.5621], ["C", 0.3314, 0.002, 0.5607], ["C", 0.1639, 0.171, 0.5644], ["C", 0.3358, 0.5053, 0.5626], ["C", 0.5013, 0.8369, 0.561], ["C", 0.4969, 0.3344, 0.5601], ["C", 0.6644, 0.6667, 0.5615], ["C", 0.8314, 0.0039, 0.5623], ["C", 0.6647, 0.17, 0.5612], ["C", 0.8299, 0.5009, 0.5621], ["C", 1.0, 0.8361, 0.5618], ["C", 0.9994, 0.335, 0.5627], ["Si", 0.1653, 0.6657, 0.5222], ["Si", 0.3329, 0.0005, 0.5215], ["Si", 0.1657, 0.1676, 0.5229], ["Si", 0.3338, 0.5008, 0.5224], ["Si", 0.5005, 0.8337, 0.5216], ["Si", 0.4996, 0.3336, 0.5214], ["Si", 0.6658, 0.6662, 0.5219], ["Si", 0.8331, 0.001, 0.5223], ["Si", 0.6663, 0.1671, 0.5217], ["Si", 0.8329, 0.5003, 0.5221], ["Si", 0.0002, 0.834, 0.5221], ["Si", 0.0004, 0.3336, 0.5225], ["C", 0.1667, 0.5, 0.5088], ["C", 0.3333, 0.8333, 0.5088], ["C", 0.1667, 1.0, 0.5088], ["C", 0.3333, 0.3333, 0.5088], ["C", 0.5, 0.6667, 0.5088], ["C", 0.5, 0.1667, 0.5088], ["C", 0.6667, 0.5, 0.5088], ["C", 0.8333, 0.8333, 0.5088], ["C", 0.6667, 1.0, 0.5088], ["C", 0.8333, 0.3333, 0.5088], ["C", 0.0, 0.6667, 0.5088], ["C", 0.0, 0.1667, 0.5088], ["Si", 0.1667, 0.5, 0.4691], ["Si", 0.3333, 0.8333, 0.4691], ["Si", 0.1667, 1.0, 0.4691], ["Si", 0.3333, 0.3333, 0.4691], ["Si", 0.5, 0.6667, 0.4691], ["Si", 0.5, 0.1667, 0.4691], ["Si", 0.6667, 0.5, 0.4691], ["Si", 0.8333, 0.8333, 0.4691], ["Si", 0.6667, 1.0, 0.4691], ["Si", 0.8333, 0.3333, 0.4691], ["Si", 0.0, 0.6667, 0.4691], ["Si", 0.0, 0.1667, 0.4691], ["C", 0.1667, 0.6667, 0.4558], ["C", 0.3333, 0.0, 0.4558], ["C", 0.1667, 0.1667, 0.4558], ["C", 0.3333, 0.5, 0.4558], ["C", 0.5, 0.8333, 0.4558], ["C", 0.5, 0.3333, 0.4558], ["C", 0.6667, 0.6667, 0.4558], ["C", 0.8333, 0.0, 0.4558], ["C", 0.6667, 0.1667, 0.4558], ["C", 0.8333, 0.5, 0.4558], ["C", 0.0, 0.8333, 0.4558], ["C", 0.0, 0.3333, 0.4558], ["Si", 0.1667, 0.6667, 0.4163], ["Si", 0.3333, 0.0, 0.4163], ["Si", 0.1667, 0.1667, 0.4163], ["Si", 0.3333, 0.5, 0.4163], ["Si", 0.5, 0.8333, 0.4163], ["Si", 0.5, 0.3333, 0.4163], ["Si", 0.6667, 0.6667, 0.4163], ["Si", 0.8333, 0.0, 0.4163], ["Si", 0.6667, 0.1667, 0.4163], ["Si", 0.8333, 0.5, 0.4163], ["Si", 0.0, 0.8333, 0.4163], ["Si", 0.0, 0.3333, 0.4163], ["C", 1.0, 0.5, 0.4032], ["C", 0.1667, 0.8333, 0.4032], ["C", 0.0, 0.0, 0.4032], ["C", 0.1667, 0.3333, 0.4032], ["C", 0.3333, 0.6667, 0.4032], ["C", 0.3333, 0.1667, 0.4032], ["C", 0.5, 0.5, 0.4032], ["C", 0.6667, 0.8333, 0.4032], ["C", 0.5, 1.0, 0.4032], ["C", 0.6667, 0.3333, 0.4032], ["C", 0.8333, 0.6667, 0.4032], ["C", 0.8333, 0.1667, 0.4032], ["Si", 1.0, 0.5, 0.3635], ["Si", 0.1667, 0.8333, 0.3635], ["Si", 0.0, 0.0, 0.3635], ["Si", 0.1667, 0.3333, 0.3635], ["Si", 0.3333, 0.6667, 0.3635], ["Si", 0.3333, 0.1667, 0.3635], ["Si", 0.5, 0.5, 0.3635], ["Si", 0.6667, 0.8333, 0.3635], ["Si", 0.5, 1.0, 0.3635], ["Si", 0.6667, 0.3333, 0.3635], ["Si", 0.8333, 0.6667, 0.3635], ["Si", 0.8333, 0.1667, 0.3635], ["C", 0.1667, 0.6667, 0.3502], ["C", 0.3333, 0.0, 0.3502], ["C", 0.1667, 0.1667, 0.3502], ["C", 0.3333, 0.5, 0.3502], ["C", 0.5, 0.8333, 0.3502], ["C", 0.5, 0.3333, 0.3502], ["C", 0.6667, 0.6667, 0.3502], ["C", 0.8333, 0.0, 0.3502], ["C", 0.6667, 0.1667, 0.3502], ["C", 0.8333, 0.5, 0.3502], ["C", 0.0, 0.8333, 0.3502], ["C", 0.0, 0.3333, 0.3502], ["H", 0.1667, 0.6667, 0.3278], ["H", 0.3333, 0.0, 0.3278], ["H", 0.1667, 0.1667, 0.3278], ["H", 0.3333, 0.5, 0.3278], ["H", 0.5, 0.8333, 0.3278], ["H", 0.5, 0.3333, 0.3278], ["H", 0.6667, 0.6667, 0.3278], ["H", 0.8333, 0.0, 0.3278], ["H", 0.6667, 0.1667, 0.3278], ["H", 0.8333, 0.5, 0.3278], ["H", 0.0, 0.8333, 0.3278], ["H", 0.0, 0.3333, 0.3278], ["Si", 0.0027, 0.4998, 0.9994], ["Si", 0.1629, 0.8343, 0.0002], ["Si", 0.0072, 0.0037, 0.9993], ["Si", 0.1741, 0.3436, 0.9993], ["Si", 0.3365, 0.6737, 0.002], ["Si", 0.3382, 0.1749, 0.9997], ["Si", 0.5059, 0.5105, 0.0009], ["Si", 0.6728, 0.8351, 0.0008], ["Si", 0.4982, 0.9988, 0.9998], ["Si", 0.6684, 0.337, 0.0068], ["Si", 0.8317, 0.6703, 0.0009], ["Si", 0.8401, 0.1739, 0.9991], ["C", 0.1651, 0.6684, 0.0132], ["C", 0.3336, 0.0034, 0.0124], ["C", 0.171, 0.1732, 0.0124], ["C", 0.338, 0.5062, 0.0136], ["C", 0.5062, 0.839, 0.0139], ["C", 0.5032, 0.34, 0.0136], ["C", 0.6694, 0.6703, 0.0154], ["C", 0.8389, 0.006, 0.0118], ["C", 0.6674, 0.168, 0.012], ["C", 0.8366, 0.5034, 0.0128], ["C", 0.999, 0.835, 0.0138], ["C", 0.0044, 0.3367, 0.0134], ["Si", 0.1659, 0.6666, 0.0529], ["Si", 0.3328, 0.0001, 0.0525], ["Si", 0.167, 0.1676, 0.0524], ["Si", 0.334, 0.501, 0.053], ["Si", 0.5011, 0.8341, 0.0531], ["Si", 0.5001, 0.3345, 0.0537], ["Si", 0.6669, 0.6676, 0.0538], ["Si", 0.8349, 0.0013, 0.0523], ["Si", 0.6667, 0.166, 0.0532], ["Si", 0.8344, 0.5011, 0.0534], ["Si", 0.9996, 0.8339, 0.053], ["Si", 0.0014, 0.3338, 0.0528], ["C", 0.1667, 0.5, 0.0659], ["C", 0.3333, 0.8333, 0.0659], ["C", 0.1667, 1.0, 0.0659], ["C", 0.3333, 0.3333, 0.0659], ["C", 0.5, 0.6667, 0.0659], ["C", 0.5, 0.1667, 0.0659], ["C", 0.6667, 0.5, 0.0659], ["C", 0.8333, 0.8333, 0.0659], ["C", 0.6667, 1.0, 0.0659], ["C", 0.8333, 0.3333, 0.0659], ["C", 0.0, 0.6667, 0.0659], ["C", 0.0, 0.1667, 0.0659], ["Si", 0.1667, 0.5, 0.1056], ["Si", 0.3333, 0.8333, 0.1056], ["Si", 0.1667, 1.0, 0.1056], ["Si", 0.3333, 0.3333, 0.1056], ["Si", 0.5, 0.6667, 0.1056], ["Si", 0.5, 0.1667, 0.1056], ["Si", 0.6667, 0.5, 0.1056], ["Si", 0.8333, 0.8333, 0.1056], ["Si", 0.6667, 1.0, 0.1056], ["Si", 0.8333, 0.3333, 0.1056], ["Si", 0.0, 0.6667, 0.1056], ["Si", 0.0, 0.1667, 0.1056], ["C", 0.1667, 0.6667, 0.1188], ["C", 0.3333, 0.0, 0.1188], ["C", 0.1667, 0.1667, 0.1188], ["C", 0.3333, 0.5, 0.1188], ["C", 0.5, 0.8333, 0.1188], ["C", 0.5, 0.3333, 0.1188], ["C", 0.6667, 0.6667, 0.1188], ["C", 0.8333, 0.0, 0.1188], ["C", 0.6667, 0.1667, 0.1188], ["C", 0.8333, 0.5, 0.1188], ["C", 0.0, 0.8333, 0.1188], ["C", 0.0, 0.3333, 0.1188], ["Si", 0.1667, 0.6667, 0.1584], ["Si", 0.3333, 0.0, 0.1584], ["Si", 0.1667, 0.1667, 0.1584], ["Si", 0.3333, 0.5, 0.1584], ["Si", 0.5, 0.8333, 0.1584], ["Si", 0.5, 0.3333, 0.1584], ["Si", 0.6667, 0.6667, 0.1584], ["Si", 0.8333, 0.0, 0.1584], ["Si", 0.6667, 0.1667, 0.1584], ["Si", 0.8333, 0.5, 0.1584], ["Si", 0.0, 0.8333, 0.1584], ["Si", 0.0, 0.3333, 0.1584], ["C", 1.0, 0.5, 0.1715], ["C", 0.1667, 0.8333, 0.1715], ["C", 0.0, 0.0, 0.1715], ["C", 0.1667, 0.3333, 0.1715], ["C", 0.3333, 0.6667, 0.1715], ["C", 0.3333, 0.1667, 0.1715], ["C", 0.5, 0.5, 0.1715], ["C", 0.6667, 0.8333, 0.1715], ["C", 0.5, 1.0, 0.1715], ["C", 0.6667, 0.3333, 0.1715], ["C", 0.8333, 0.6667, 0.1715], ["C", 0.8333, 0.1667, 0.1715], ["Si", 1.0, 0.5, 0.2112], ["Si", 0.1667, 0.8333, 0.2112], ["Si", 0.0, 0.0, 0.2112], ["Si", 0.1667, 0.3333, 0.2112], ["Si", 0.3333, 0.6667, 0.2112], ["Si", 0.3333, 0.1667, 0.2112], ["Si", 0.5, 0.5, 0.2112], ["Si", 0.6667, 0.8333, 0.2112], ["Si", 0.5, 1.0, 0.2112], ["Si", 0.6667, 0.3333, 0.2112], ["Si", 0.8333, 0.6667, 0.2112], ["Si", 0.8333, 0.1667, 0.2112], ["C", 0.1667, 0.6667, 0.2244], ["C", 0.3333, 0.0, 0.2244], ["C", 0.1667, 0.1667, 0.2244], ["C", 0.3333, 0.5, 0.2244], ["C", 0.5, 0.8333, 0.2244], ["C", 0.5, 0.3333, 0.2244], ["C", 0.6667, 0.6667, 0.2244], ["C", 0.8333, 0.0, 0.2244], ["C", 0.6667, 0.1667, 0.2244], ["C", 0.8333, 0.5, 0.2244], ["C", 0.0, 0.8333, 0.2244], ["C", 0.0, 0.3333, 0.2244], ["H", 0.1667, 0.6667, 0.2469], ["H", 0.3333, 0.0, 0.2469], ["H", 0.1667, 0.1667, 0.2469], ["H", 0.3333, 0.5, 0.2469], ["H", 0.5, 0.8333, 0.2469], ["H", 0.5, 0.3333, 0.2469], ["H", 0.6667, 0.6667, 0.2469], ["H", 0.8333, 0.0, 0.2469], ["H", 0.6667, 0.1667, 0.2469], ["H", 0.8333, 0.5, 0.2469], ["H", 0.0, 0.8333, 0.2469], ["H", 0.0, 0.3333, 0.2469], ["Si", 0.3763, 0.1879, 0.6798], ["Zn", 0.4564, 0.969, 0.7131], ["O", 0.3439, 0.2886, 0.7038], ["O", 0.0865, 0.9425, 0.7745], ["Si", 0.6602, 0.3046, 0.9032], ["Si", 0.7586, 0.9335, 0.8152], ["O", 0.3318, 0.142, 0.8504], ["O", 0.4884, 0.9828, 0.9655], ["O", 0.6816, 0.8286, 0.6089], ["O", 0.4998, 0.472, 0.6098], ["Si", 0.1973, 0.3864, 0.9312], ["O", 0.2665, 0.4867, 0.7175], ["O", 0.8092, 0.6625, 0.9669], ["O", 0.3286, 0.7623, 0.7023], ["O", 0.4703, 0.1449, 0.7009], ["O", 0.6645, 0.6485, 0.9194], ["O", 0.3494, 0.8607, 0.6533], ["O", 0.79, 0.0855, 0.8272], ["O", 0.1923, 0.3726, 0.9659], ["Zn", 0.0841, 0.9134, 0.685], ["O", 0.7832, 0.3443, 0.6554], ["O", 0.7075, 0.9039, 0.7823], ["O", 0.8268, 0.9748, 0.6931], ["O", 0.229, 0.0705, 0.6665], ["Si", 0.6703, 0.6684, 0.9522], ["O", 0.8947, 0.7803, 0.704], ["O", 0.9821, 0.4662, 0.6992], ["Si", 0.2315, 0.3483, 0.6982], ["Si", 0.3498, 0.2036, 0.9323], ["Si", 0.4465, 0.221, 0.823], ["Si", 0.685, 0.9903, 0.757], ["O", 0.431, 0.7473, 0.875], ["O", 0.0518, 0.0104, 0.8719], ["Si", 0.3784, 0.7093, 0.9063], ["O", 0.0275, 0.3332, 0.9245], ["Si", 0.0962, 0.9215, 0.9446], ["O", 0.4049, 0.3341, 0.8079], ["Si", 0.3794, 0.3979, 0.7776], ["O", 0.7748, 0.3452, 0.9303], ["O", 0.8864, 0.8885, 0.8142], ["O", 0.8479, 0.0919, 0.7433], ["O", 0.1746, 0.6237, 0.7931], ["O", 0.8396, 0.7312, 0.8758], ["Zn", 0.0852, 0.46, 0.7329], ["Si", 0.8224, 0.8241, 0.6218], ["O", 0.6769, 0.1938, 0.8843], ["O", 0.4263, 0.8355, 0.7943], ["O", 0.1313, 0.9097, 0.8256], ["O", 0.2712, 0.2923, 0.9222], ["Si", 0.4472, 0.9883, 0.7821], ["O", 0.2364, 0.0347, 0.9274], ["O", 0.0873, 0.727, 0.7475], ["O", 0.9675, 0.9717, 0.6103], ["O", 0.0941, 0.7378, 0.679], ["O", 0.3529, 0.1851, 0.6084], ["Si", 0.167, 0.9026, 0.7496], ["Si", 0.7723, 0.8026, 0.688], ["O", 0.8121, 0.8054, 0.6547], ["Si", 0.4153, 0.8337, 0.9472], ["O", 0.2113, 0.2951, 0.7685], ["O", 0.3383, 0.955, 0.7548], ["O", 0.207, 0.5823, 0.6556], ["Si", 0.1661, 0.4241, 0.6435], ["Si", 0.0382, 0.6142, 0.7758], ["O", 0.9649, 0.4739, 0.6103], ["O", 0.9602, 0.4606, 0.7608], ["O", 0.7865, 0.1943, 0.6995], ["Si", 0.0041, 0.8497, 0.8029], ["O", 0.0295, 0.9982, 0.9656], ["Si", 0.4947, 0.3243, 0.6224], ["O", 0.4843, 0.304, 0.6558], ["Si", 0.8774, 0.3284, 0.6303], ["Si", 0.8167, 0.3532, 0.6892], ["O", 0.9586, 0.681, 0.7956], ["Si", 0.3397, 0.6577, 0.7982], ["Zn", 0.9301, 0.6214, 0.7058], ["O", 0.5261, 0.5303, 0.9669], ["O", 0.6126, 0.0823, 0.7706], ["Zn", 0.6978, 0.1776, 0.8445], ["O", 0.1464, 0.8341, 0.9662], ["O", 0.3635, 0.2089, 0.9668], ["O", 0.551, 0.5884, 0.8684], ["O", 0.8298, 0.6858, 0.6086], ["O", 0.3431, 0.7055, 0.6082], ["O", 0.1904, 0.3885, 0.6112], ["O", 0.5191, 0.7963, 0.9279], ["Si", 0.9063, 0.3371, 0.9443], ["O", 0.2482, 0.3719, 0.6649], ["O", 0.4845, 0.9919, 0.6076], ["Zn", 0.5568, 0.3571, 0.7247], ["O", 0.2993, 0.794, 0.9215], ["O", 0.3619, 0.6138, 0.8299], ["O", 0.9965, 0.3135, 0.649], ["O", 0.7316, 0.4242, 0.7051], ["O", 0.6837, 0.815, 0.9672], ["O", 0.2899, 0.5399, 0.9154], ["Zn", 0.141, 0.1409, 0.7456], ["Si", 0.2357, 0.7257, 0.6733], ["O", 0.6402, 0.3305, 0.6085], ["O", 0.8431, 0.1942, 0.9654], ["O", 0.9868, 0.4794, 0.9657], ["O", 0.6114, 0.6893, 0.6962], ["O", 0.3375, 0.696, 0.9688], ["O", 0.636, 0.8097, 0.8355], ["O", 0.5683, 0.8928, 0.7331], ["O", 0.9773, 0.8315, 0.9212], ["O", 0.6085, 0.2852, 0.8328], ["O", 0.5011, 0.4098, 0.7566], ["Si", 0.1814, 0.9941, 0.855], ["O", 0.0615, 0.2239, 0.7089], ["Si", 0.4979, 0.6872, 0.8511], ["Si", 0.9974, 0.8513, 0.887], ["Si", 0.6849, 0.6031, 0.8872], ["O", 0.4061, 0.0785, 0.8029], ["O", 0.1474, 0.8558, 0.8767], ["O", 0.3912, 0.5629, 0.7798], ["Zn", 0.4559, 0.6885, 0.714], ["Si", 0.3421, 0.8503, 0.6201], ["O", 0.1563, 0.9966, 0.7246], ["Si", 0.8798, 0.1217, 0.7097], ["O", 0.8121, 0.1873, 0.6096], ["O", 0.5031, 0.2495, 0.9191], ["O", 0.1924, 0.8409, 0.6084], ["O", 0.6932, 0.458, 0.8895]]}, "structure_after_r2scan": {"lattice_angstrom": [[9.228, 5.328, 0.0], [-9.228, 5.328, 0.0], [0.0, 0.0, 47.686]], "sites_fractional": [["Si", 0.9929, 0.4939, 0.5757], ["Si", 0.1667, 0.8324, 0.5741], ["Si", 0.9947, 0.9966, 0.5757], ["Si", 0.1696, 0.3398, 0.5766], ["Si", 0.3337, 0.6694, 0.5738], ["Si", 0.3324, 0.1653, 0.574], ["Si", 0.4995, 0.4946, 0.5756], ["Si", 0.6649, 0.831, 0.5742], ["Si", 0.4988, 0.0003, 0.5732], ["Si", 0.6599, 0.3308, 0.574], ["Si", 0.8314, 0.6661, 0.5741], ["Si", 0.8287, 0.1671, 0.5747], ["C", 0.1612, 0.6616, 0.5618], ["C", 0.3313, 0.9994, 0.5605], ["C", 0.1634, 0.1669, 0.5638], ["C", 0.3356, 0.502, 0.5624], ["C", 0.5011, 0.8341, 0.5607], ["C", 0.4967, 0.3315, 0.56], ["C", 0.6634, 0.6632, 0.5613], ["C", 0.8311, 0.0009, 0.5618], ["C", 0.6643, 0.167, 0.5611], ["C", 0.8299, 0.4982, 0.5621], ["C", 0.0002, 0.8333, 0.5616], ["C", 0.9998, 0.3321, 0.5622], ["Si", 0.1649, 0.665, 0.5222], ["Si", 0.3329, 0.0001, 0.5216], ["Si", 0.1655, 0.1666, 0.5228], ["Si", 0.3341, 0.5004, 0.5224], ["Si", 0.5007, 0.8334, 0.5216], ["Si", 0.4996, 0.3332, 0.5215], ["Si", 0.6653, 0.6653, 0.522], ["Si", 0.833, 0.0005, 0.5222], ["Si", 0.6659, 0.1665, 0.5217], ["Si", 0.8327, 0.4998, 0.5222], ["Si", 0.0004, 0.8335, 0.5221], ["Si", 0.0005, 0.3331, 0.5224], ["C", 0.1667, 0.5, 0.5088], ["C", 0.3333, 0.8333, 0.5088], ["C", 0.1667, 1.0, 0.5088], ["C", 0.3333, 0.3333, 0.5088], ["C", 0.5, 0.6667, 0.5088], ["C", 0.5, 0.1667, 0.5088], ["C", 0.6667, 0.5, 0.5088], ["C", 0.8333, 0.8333, 0.5088], ["C", 0.6667, 1.0, 0.5088], ["C", 0.8333, 0.3333, 0.5088], ["C", 0.0, 0.6667, 0.5088], ["C", 0.0, 0.1667, 0.5088], ["Si", 0.1667, 0.5, 0.4691], ["Si", 0.3333, 0.8333, 0.4691], ["Si", 0.1667, 1.0, 0.4691], ["Si", 0.3333, 0.3333, 0.4691], ["Si", 0.5, 0.6667, 0.4691], ["Si", 0.5, 0.1667, 0.4691], ["Si", 0.6667, 0.5, 0.4691], ["Si", 0.8333, 0.8333, 0.4691], ["Si", 0.6667, 1.0, 0.4691], ["Si", 0.8333, 0.3333, 0.4691], ["Si", 0.0, 0.6667, 0.4691], ["Si", 0.0, 0.1667, 0.4691], ["C", 0.1667, 0.6667, 0.4558], ["C", 0.3333, 0.0, 0.4558], ["C", 0.1667, 0.1667, 0.4558], ["C", 0.3333, 0.5, 0.4558], ["C", 0.5, 0.8333, 0.4558], ["C", 0.5, 0.3333, 0.4558], ["C", 0.6667, 0.6667, 0.4558], ["C", 0.8333, 0.0, 0.4558], ["C", 0.6667, 0.1667, 0.4558], ["C", 0.8333, 0.5, 0.4558], ["C", 0.0, 0.8333, 0.4558], ["C", 0.0, 0.3333, 0.4558], ["Si", 0.1667, 0.6667, 0.4163], ["Si", 0.3333, 0.0, 0.4163], ["Si", 0.1667, 0.1667, 0.4163], ["Si", 0.3333, 0.5, 0.4163], ["Si", 0.5, 0.8333, 0.4163], ["Si", 0.5, 0.3333, 0.4163], ["Si", 0.6667, 0.6667, 0.4163], ["Si", 0.8333, 0.0, 0.4163], ["Si", 0.6667, 0.1667, 0.4163], ["Si", 0.8333, 0.5, 0.4163], ["Si", 0.0, 0.8333, 0.4163], ["Si", 0.0, 0.3333, 0.4163], ["C", 1.0, 0.5, 0.4032], ["C", 0.1667, 0.8333, 0.4032], ["C", 0.0, 0.0, 0.4032], ["C", 0.1667, 0.3333, 0.4032], ["C", 0.3333, 0.6667, 0.4032], ["C", 0.3333, 0.1667, 0.4032], ["C", 0.5, 0.5, 0.4032], ["C", 0.6667, 0.8333, 0.4032], ["C", 0.5, 1.0, 0.4032], ["C", 0.6667, 0.3333, 0.4032], ["C", 0.8333, 0.6667, 0.4032], ["C", 0.8333, 0.1667, 0.4032], ["Si", 1.0, 0.5, 0.3635], ["Si", 0.1667, 0.8333, 0.3635], ["Si", 0.0, 0.0, 0.3635], ["Si", 0.1667, 0.3333, 0.3635], ["Si", 0.3333, 0.6667, 0.3635], ["Si", 0.3333, 0.1667, 0.3635], ["Si", 0.5, 0.5, 0.3635], ["Si", 0.6667, 0.8333, 0.3635], ["Si", 0.5, 1.0, 0.3635], ["Si", 0.6667, 0.3333, 0.3635], ["Si", 0.8333, 0.6667, 0.3635], ["Si", 0.8333, 0.1667, 0.3635], ["C", 0.1667, 0.6667, 0.3502], ["C", 0.3333, 0.0, 0.3502], ["C", 0.1667, 0.1667, 0.3502], ["C", 0.3333, 0.5, 0.3502], ["C", 0.5, 0.8333, 0.3502], ["C", 0.5, 0.3333, 0.3502], ["C", 0.6667, 0.6667, 0.3502], ["C", 0.8333, 0.0, 0.3502], ["C", 0.6667, 0.1667, 0.3502], ["C", 0.8333, 0.5, 0.3502], ["C", 0.0, 0.8333, 0.3502], ["C", 0.0, 0.3333, 0.3502], ["H", 0.1667, 0.6667, 0.3278], ["H", 0.3333, 0.0, 0.3278], ["H", 0.1667, 0.1667, 0.3278], ["H", 0.3333, 0.5, 0.3278], ["H", 0.5, 0.8333, 0.3278], ["H", 0.5, 0.3333, 0.3278], ["H", 0.6667, 0.6667, 0.3278], ["H", 0.8333, 0.0, 0.3278], ["H", 0.6667, 0.1667, 0.3278], ["H", 0.8333, 0.5, 0.3278], ["H", 0.0, 0.8333, 0.3278], ["H", 0.0, 0.3333, 0.3278], ["Si", 0.001, 0.4953, 0.9989], ["Si", 0.1615, 0.8309, 0.9996], ["Si", 0.0053, 0.0, 0.999], ["Si", 0.1734, 0.3399, 0.9991], ["Si", 0.3355, 0.6702, 0.0012], ["Si", 0.3368, 0.17, 0.9994], ["Si", 0.5035, 0.5059, 0.0009], ["Si", 0.6713, 0.8304, 0.0002], ["Si", 0.4971, 0.9946, 0.9991], ["Si", 0.6672, 0.3339, 0.0064], ["Si", 0.8303, 0.666, 0.0007], ["Si", 0.8396, 0.1698, 0.9989], ["C", 0.1643, 0.6654, 0.0126], ["C", 0.3328, 0.9995, 0.0121], ["C", 0.1698, 0.1697, 0.0122], ["C", 0.3364, 0.5033, 0.0135], ["C", 0.5052, 0.8354, 0.0135], ["C", 0.5014, 0.3359, 0.0135], ["C", 0.6681, 0.6666, 0.0153], ["C", 0.8371, 0.002, 0.0116], ["C", 0.6665, 0.1648, 0.0116], ["C", 0.836, 0.5003, 0.0128], ["C", 0.9981, 0.8319, 0.0135], ["C", 0.0036, 0.3334, 0.0132], ["Si", 0.1657, 0.6659, 0.0524], ["Si", 0.3325, 0.9992, 0.0522], ["Si", 0.1667, 0.1669, 0.0522], ["Si", 0.3338, 0.5008, 0.0528], ["Si", 0.501, 0.8335, 0.0528], ["Si", 0.4998, 0.3339, 0.0536], ["Si", 0.6667, 0.6671, 0.0536], ["Si", 0.8346, 0.0005, 0.052], ["Si", 0.6663, 0.1655, 0.053], ["Si", 0.8343, 0.5006, 0.0533], ["Si", 0.9993, 0.8333, 0.0528], ["Si", 0.0014, 0.3333, 0.0525], ["C", 0.1667, 0.5, 0.0659], ["C", 0.3333, 0.8333, 0.0659], ["C", 0.1667, 1.0, 0.0659], ["C", 0.3333, 0.3333, 0.0659], ["C", 0.5, 0.6667, 0.0659], ["C", 0.5, 0.1667, 0.0659], ["C", 0.6667, 0.5, 0.0659], ["C", 0.8333, 0.8333, 0.0659], ["C", 0.6667, 1.0, 0.0659], ["C", 0.8333, 0.3333, 0.0659], ["C", 0.0, 0.6667, 0.0659], ["C", 0.0, 0.1667, 0.0659], ["Si", 0.1667, 0.5, 0.1056], ["Si", 0.3333, 0.8333, 0.1056], ["Si", 0.1667, 1.0, 0.1056], ["Si", 0.3333, 0.3333, 0.1056], ["Si", 0.5, 0.6667, 0.1056], ["Si", 0.5, 0.1667, 0.1056], ["Si", 0.6667, 0.5, 0.1056], ["Si", 0.8333, 0.8333, 0.1056], ["Si", 0.6667, 1.0, 0.1056], ["Si", 0.8333, 0.3333, 0.1056], ["Si", 0.0, 0.6667, 0.1056], ["Si", 0.0, 0.1667, 0.1056], ["C", 0.1667, 0.6667, 0.1188], ["C", 0.3333, 0.0, 0.1188], ["C", 0.1667, 0.1667, 0.1188], ["C", 0.3333, 0.5, 0.1188], ["C", 0.5, 0.8333, 0.1188], ["C", 0.5, 0.3333, 0.1188], ["C", 0.6667, 0.6667, 0.1188], ["C", 0.8333, 0.0, 0.1188], ["C", 0.6667, 0.1667, 0.1188], ["C", 0.8333, 0.5, 0.1188], ["C", 0.0, 0.8333, 0.1188], ["C", 0.0, 0.3333, 0.1188], ["Si", 0.1667, 0.6667, 0.1584], ["Si", 0.3333, 0.0, 0.1584], ["Si", 0.1667, 0.1667, 0.1584], ["Si", 0.3333, 0.5, 0.1584], ["Si", 0.5, 0.8333, 0.1584], ["Si", 0.5, 0.3333, 0.1584], ["Si", 0.6667, 0.6667, 0.1584], ["Si", 0.8333, 0.0, 0.1584], ["Si", 0.6667, 0.1667, 0.1584], ["Si", 0.8333, 0.5, 0.1584], ["Si", 0.0, 0.8333, 0.1584], ["Si", 0.0, 0.3333, 0.1584], ["C", 1.0, 0.5, 0.1715], ["C", 0.1667, 0.8333, 0.1715], ["C", 0.0, 0.0, 0.1715], ["C", 0.1667, 0.3333, 0.1715], ["C", 0.3333, 0.6667, 0.1715], ["C", 0.3333, 0.1667, 0.1715], ["C", 0.5, 0.5, 0.1715], ["C", 0.6667, 0.8333, 0.1715], ["C", 0.5, 1.0, 0.1715], ["C", 0.6667, 0.3333, 0.1715], ["C", 0.8333, 0.6667, 0.1715], ["C", 0.8333, 0.1667, 0.1715], ["Si", 1.0, 0.5, 0.2112], ["Si", 0.1667, 0.8333, 0.2112], ["Si", 0.0, 0.0, 0.2112], ["Si", 0.1667, 0.3333, 0.2112], ["Si", 0.3333, 0.6667, 0.2112], ["Si", 0.3333, 0.1667, 0.2112], ["Si", 0.5, 0.5, 0.2112], ["Si", 0.6667, 0.8333, 0.2112], ["Si", 0.5, 1.0, 0.2112], ["Si", 0.6667, 0.3333, 0.2112], ["Si", 0.8333, 0.6667, 0.2112], ["Si", 0.8333, 0.1667, 0.2112], ["C", 0.1667, 0.6667, 0.2244], ["C", 0.3333, 0.0, 0.2244], ["C", 0.1667, 0.1667, 0.2244], ["C", 0.3333, 0.5, 0.2244], ["C", 0.5, 0.8333, 0.2244], ["C", 0.5, 0.3333, 0.2244], ["C", 0.6667, 0.6667, 0.2244], ["C", 0.8333, 0.0, 0.2244], ["C", 0.6667, 0.1667, 0.2244], ["C", 0.8333, 0.5, 0.2244], ["C", 0.0, 0.8333, 0.2244], ["C", 0.0, 0.3333, 0.2244], ["H", 0.1667, 0.6667, 0.2469], ["H", 0.3333, 0.0, 0.2469], ["H", 0.1667, 0.1667, 0.2469], ["H", 0.3333, 0.5, 0.2469], ["H", 0.5, 0.8333, 0.2469], ["H", 0.5, 0.3333, 0.2469], ["H", 0.6667, 0.6667, 0.2469], ["H", 0.8333, 0.0, 0.2469], ["H", 0.6667, 0.1667, 0.2469], ["H", 0.8333, 0.5, 0.2469], ["H", 0.0, 0.8333, 0.2469], ["H", 0.0, 0.3333, 0.2469], ["Si", 0.3745, 0.161, 0.6795], ["Zn", 0.4562, 0.9422, 0.7129], ["O", 0.3315, 0.2512, 0.7039], ["O", 0.0793, 0.8933, 0.7744], ["Si", 0.6553, 0.2811, 0.9028], ["Si", 0.7496, 0.8883, 0.8142], ["O", 0.3206, 0.095, 0.8497], ["O", 0.4891, 0.9762, 0.9647], ["O", 0.6812, 0.8248, 0.6084], ["O", 0.4988, 0.464, 0.61], ["Si", 0.2015, 0.3819, 0.931], ["O", 0.267, 0.4598, 0.7168], ["O", 0.8059, 0.6529, 0.9668], ["O", 0.3341, 0.7388, 0.7013], ["O", 0.4703, 0.1193, 0.7006], ["O", 0.6566, 0.6264, 0.9197], ["O", 0.3499, 0.8435, 0.6531], ["O", 0.7758, 0.0351, 0.8281], ["O", 0.1943, 0.3679, 0.9657], ["Zn", 0.0849, 0.8769, 0.683], ["O", 0.786, 0.3299, 0.6552], ["O", 0.7087, 0.8732, 0.7808], ["O", 0.8308, 0.9415, 0.6972], ["O", 0.2304, 0.0396, 0.6657], ["Si", 0.6669, 0.6577, 0.9521], ["O", 0.8942, 0.7411, 0.7006], ["O", 0.9836, 0.4311, 0.6991], ["Si", 0.2272, 0.3199, 0.6977], ["Si", 0.3478, 0.1923, 0.932], ["Si", 0.4343, 0.1722, 0.8224], ["Si", 0.6813, 0.9629, 0.7569], ["O", 0.4345, 0.7331, 0.8736], ["O", 0.0411, 0.9773, 0.8695], ["Si", 0.3831, 0.7032, 0.9052], ["O", 0.0311, 0.327, 0.9241], ["Si", 0.0886, 0.9141, 0.9442], ["O", 0.3944, 0.2869, 0.8075], ["Si", 0.3737, 0.3558, 0.7777], ["O", 0.7749, 0.3302, 0.9292], ["O", 0.8756, 0.8415, 0.813], ["O", 0.8393, 0.0788, 0.7436], ["O", 0.1671, 0.5824, 0.7913], ["O", 0.827, 0.7046, 0.876], ["Zn", 0.0796, 0.4152, 0.7332], ["Si", 0.8214, 0.8204, 0.6216], ["O", 0.6702, 0.1687, 0.8841], ["O", 0.4201, 0.7908, 0.7945], ["O", 0.1171, 0.8573, 0.826], ["O", 0.2782, 0.29, 0.922], ["Si", 0.4351, 0.9409, 0.7824], ["O", 0.2261, 0.0267, 0.9263], ["O", 0.0728, 0.6782, 0.7462], ["O", 0.9656, 0.9677, 0.6098], ["O", 0.094, 0.7014, 0.6772], ["O", 0.3514, 0.1796, 0.608], ["Si", 0.1581, 0.8545, 0.7495], ["Si", 0.7729, 0.7738, 0.6879], ["O", 0.8103, 0.8003, 0.6543], ["Si", 0.4196, 0.8278, 0.9461], ["O", 0.2095, 0.2536, 0.7663], ["O", 0.3282, 0.9023, 0.7546], ["O", 0.2238, 0.5632, 0.6547], ["Si", 0.1701, 0.4023, 0.6431], ["Si", 0.0253, 0.5658, 0.7749], ["O", 0.9661, 0.4663, 0.61], ["O", 0.9489, 0.4117, 0.7604], ["O", 0.7848, 0.1593, 0.6956], ["Si", 0.9934, 0.8011, 0.8025], ["O", 0.0247, 0.9929, 0.9651], ["Si", 0.4927, 0.3152, 0.6227], ["O", 0.4799, 0.2839, 0.656], ["Si", 0.8814, 0.32, 0.6298], ["Si", 0.8178, 0.3231, 0.6888], ["O", 0.9457, 0.6322, 0.7947], ["Si", 0.3286, 0.6131, 0.7987], ["Zn", 0.9374, 0.5892, 0.7063], ["O", 0.5218, 0.5222, 0.9669], ["O", 0.6001, 0.0435, 0.7714], ["Zn", 0.6907, 0.135, 0.8448], ["O", 0.1426, 0.8288, 0.9656], ["O", 0.3622, 0.1979, 0.9664], ["O", 0.5366, 0.5567, 0.8696], ["O", 0.8295, 0.683, 0.6081], ["O", 0.3416, 0.7001, 0.6074], ["O", 0.1925, 0.3735, 0.6104], ["O", 0.524, 0.7913, 0.9267], ["Si", 0.9078, 0.3283, 0.9439], ["O", 0.2429, 0.3391, 0.6643], ["O", 0.483, 0.9861, 0.6074], ["Zn", 0.5615, 0.3183, 0.7261], ["O", 0.3057, 0.79, 0.92], ["O", 0.3426, 0.5721, 0.8312], ["O", 0.9993, 0.3005, 0.6478], ["O", 0.7334, 0.3904, 0.706], ["O", 0.6816, 0.8062, 0.9666], ["O", 0.293, 0.5344, 0.9149], ["Zn", 0.1678, 0.1129, 0.7414], ["Si", 0.2424, 0.702, 0.6724], ["O", 0.6382, 0.3234, 0.6084], ["O", 0.8459, 0.1862, 0.9651], ["O", 0.9835, 0.4715, 0.9652], ["O", 0.6106, 0.6592, 0.6951], ["O", 0.3398, 0.6911, 0.9678], ["O", 0.6194, 0.7554, 0.8317], ["O", 0.5693, 0.8662, 0.7323], ["O", 0.9674, 0.8208, 0.9214], ["O", 0.5972, 0.2339, 0.8312], ["O", 0.497, 0.3711, 0.7565], ["Si", 0.168, 0.9505, 0.8543], ["O", 0.0579, 0.1978, 0.7088], ["Si", 0.4856, 0.652, 0.8507], ["Si", 0.9845, 0.8255, 0.8872], ["Si", 0.6739, 0.5766, 0.8877], ["O", 0.3868, 0.0293, 0.8021], ["O", 0.13, 0.8187, 0.878], ["O", 0.383, 0.518, 0.7813], ["Zn", 0.4575, 0.6614, 0.7131], ["Si", 0.3415, 0.8436, 0.62], ["O", 0.1555, 0.9503, 0.7239], ["Si", 0.8765, 0.0939, 0.7103], ["O", 0.8139, 0.1809, 0.6087], ["O", 0.4988, 0.2269, 0.9192], ["O", 0.1934, 0.8369, 0.6082], ["O", 0.6836, 0.4322, 0.8888]]}, "definitions": "The barrier for holes is the channel's valence edge less the insulator's, and that for electrons is the insulator's conduction edge less the channel's. By our own rule, the glass's valence edge passes over one filled level for every 20 anions, which in oxides usually puts it 0.2 to 0.7 eV under the highest, and with nitrogen can put it further. Its conduction edge passes over up to as many empty levels that are spread over fewer than ten atoms.", "run_times": ["r²SCAN and HSE06 on the channel's crystal (8 atoms): 8 s on 16 vCPUs (Intel Xeon).", "melt, quench and vibrations of the glass with PET-MAD, 6 runs (112 atoms): 1,899 to 2,480 s each on 4 vCPUs (AMD EPYC).", "r²SCAN relaxation of the glass in the DFT code, 6 runs (112 atoms): 128 to 332 s each on 16 vCPUs (AMD EPYC).", "levels of the glass in the DFT code, once with HSE06 and twice with dielectric-dependent PBE0, 6 runs (112 atoms): 210 to 525 s each on 16 vCPUs (AMD EPYC, Intel Xeon).", "melt and quench of the insulator on the channel with PET-MAD, 10 runs (292 atoms): 626 to 8,616 s each on 16 vCPUs (AMD EPYC, Intel Xeon).", "r²SCAN relaxation of the stack in the DFT code, 10 runs (388 atoms): 151 to 370 s each on 16 vCPUs (AMD EPYC, Intel Xeon)."]}